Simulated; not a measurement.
{"formula": "Ba2MgAu3Sn4", "space_group": "P-4m2", "property": "plasma frequency and Fermi velocity", "method": {"name": "r²SCAN", "program": "The DFT code and BoltzTraP2 26.3.1", "known_error": "In our tests on 28 metals, its plasma frequencies missed the measured ones by 13% in the median and were mostly too high, most of all in the magnets Fe and FeSn, at 1.7 and 2.6 times the measured."}, "notes": ["BoltzTraP2 interpolated the bands from 495 irreducible k-points. The sums over the Fermi surface are at 300 K, without spin–orbit coupling. The plasma frequency is Drude's, unscreened. All electrons are taken to have one mean free path λ, which isn't calculated. Correlations that make electrons heavier are left out."], "values": {"plasma_frequency_eV": 4.15, "rms_fermi_velocity_1e5_m_per_s": 7.14, "resistivity_times_mean_free_path_1e-16_ohm_m2": 21.3, "lowest_plasma_frequency_eV": 2.91, "highest_plasma_frequency_eV": 4.65, "resistivity_times_mean_free_path_along_best_axis_1e-16_ohm_m2": 16.9, "resistivity_times_mean_free_path_along_worst_axis_1e-16_ohm_m2": 44.6}, "structure": {"cell": {"a": 4.764, "c": 11.777}, "sites": [["Ba", "2g", 0, 0.5, 0.2516], ["Mg", "1a", 0, 0, 0], ["Au", "1b", 0.5, 0.5, 0], ["Au", "2g", 0, 0.5, 0.6303], ["Sn", "1c", 0.5, 0.5, 0.5], ["Sn", "1d", 0, 0, 0.5], ["Sn", "2g", 0, 0.5, 0.864]], "relaxed_in": "r²SCAN", "starting_structure": "a calculated one from the Alexandria database"}, "ground_state": {"method": "r²SCAN", "program": "dft", "energy_above_hull_meV_per_atom": 28, "magnetic_order": "none"}, "notes_on_the_results": {"notes": ["The plasma frequency is 4.65 eV in the ab plane and 2.91 along c, with a root mean square of 4.15. On their own k-mesh, these sums have 0.35 states per eV and atom at the Fermi level.", "The resistivity times λ is 16.9 × 10⁻¹⁶ Ω m² in the ab plane and 44.6 along c, with a harmonic mean of 21.3."]}, "run_times": {"this_property": ["r²SCAN single point with band energies (10 atoms, 192 k-points, bands at 40 k-points): 24 s on 4 vCPUs (AMD EPYC).", "r²SCAN single point with band energies, 6 runs (10 atoms, 192 k-points): from 16 s (bands at 90 k-points) to 44 s (bands at 320 k-points) on 16 vCPUs (AMD EPYC), summing to 3.3 min.", "BoltzTraP2, band interpolation and Boltzmann transport, 4 runs (10 atoms, 5 bands): from 6 s (40 irreducible k-points) to 9 s (495 irreducible k-points) on 4 vCPUs (AMD EPYC), summing to 27 s.", "Together these used 56 vCPU-minutes."]}}